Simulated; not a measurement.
{"formula": "Pd3PtSi2", "space_group": "Pmc2_1", "property": "plasma frequency and Fermi velocity", "method": {"name": "r²SCAN", "program": "The DFT code and BoltzTraP2 26.3.1", "known_error": "In our tests on 28 metals, its plasma frequencies missed the measured ones by 13% in the median and were mostly too high, most of all in the magnets Fe and FeSn, at 1.7 and 2.6 times the measured."}, "notes": ["BoltzTraP2 interpolated the bands from 525 irreducible k-points. The sums over the Fermi surface are at 300 K, without spin–orbit coupling. The plasma frequency is Drude's, unscreened. All electrons are taken to have one mean free path λ, which isn't calculated. Correlations that make electrons heavier are left out."], "structure": {"cell": {"a": 3.707, "b": 7.323, "c": 6.306}, "sites": [["Pd", "2a", 0, 0.0863, 0], ["Pd", "2a", 0, 0.3229, 0.3979], ["Pd", "2b", 0.5, 0.1777, 0.6714], ["Pt", "2b", 0.5, 0.3993, 0.0603], ["Si", "2a", 0, 0.3735, 0.7881], ["Si", "2b", 0.5, 0.127, 0.2848]], "relaxed_in": "r²SCAN", "starting_structure": "a calculated one from the Alexandria database"}, "values": {"plasma_frequency_eV": 3.91, "rms_fermi_velocity_1e5_m_per_s": 6.94, "resistivity_times_mean_free_path_1e-16_ohm_m2": 23.2, "lowest_plasma_frequency_eV": 3.3, "highest_plasma_frequency_eV": 4.27, "resistivity_times_mean_free_path_along_best_axis_1e-16_ohm_m2": 19.2, "resistivity_times_mean_free_path_along_worst_axis_1e-16_ohm_m2": 33.5}, "ground_state": {"method": "r²SCAN", "program": "dft", "energy_above_hull_meV_per_atom": 51, "magnetic_order": "none"}, "notes_on_the_results": {"notes": ["The plasma frequency is 4.27 eV along c, 4.08 along a and 3.30 along b, with a root mean square of 3.91. On their own k-mesh, these sums have 0.17 states per eV and atom at the Fermi level.", "The resistivity times λ is 19.2 × 10⁻¹⁶ Ω m² along c, 21.2 along a and 33.5 along b, with a harmonic mean of 23.2."]}, "run_times": {"this_property": ["r²SCAN single point with band energies, 5 runs (12 atoms, 270 k-points): from 13 s (bands at 90 k-points) to 38 s (bands at 320 k-points) on 16 vCPUs (AMD EPYC), summing to 2.0 min.", "BoltzTraP2, band interpolation and Boltzmann transport, 3 runs (12 atoms, 4 bands): from 6 s (525 irreducible k-points) to 8 s (216 irreducible k-points) on 4 vCPUs (AMD EPYC), summing to 21 s.", "Together these used 34 vCPU-minutes."]}}